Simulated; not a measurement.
{"formula": "Ti2IrIn", "space_group": "P4/mmm", "property": "plasma frequency and Fermi velocity", "method": {"name": "r²SCAN", "program": "The DFT code and BoltzTraP2 26.3.1", "known_error": "In our tests on 28 metals, its plasma frequencies missed the measured ones by 13% in the median and were mostly too high, most of all in the magnets Fe and FeSn, at 1.7 and 2.6 times the measured."}, "notes": ["BoltzTraP2 interpolated the bands from 275 irreducible k-points. The sums over the Fermi surface are at 300 K, without spin–orbit coupling. The plasma frequency is Drude's, unscreened. All electrons are taken to have one mean free path λ, which isn't calculated. Correlations that make electrons heavier are left out.", "These are the figures of the magnetic order that is given, and can change much with that order.", "The remaining notes are on the crystal's structure and ground state.", "r²SCAN can give a metal moments that are too large, or that the real one lacks, and can choose the wrong order."], "values": {"plasma_frequency_eV": 3.16, "rms_fermi_velocity_1e5_m_per_s": 2.8, "resistivity_times_mean_free_path_1e-16_ohm_m2": 15.1, "lowest_plasma_frequency_eV": 2.25, "highest_plasma_frequency_eV": 3.53, "resistivity_times_mean_free_path_along_best_axis_1e-16_ohm_m2": 12.0, "resistivity_times_mean_free_path_along_worst_axis_1e-16_ohm_m2": 31.4}, "structure": {"cell": {"a": 2.916, "c": 8.041}, "sites": [["Ti", "2g", 0, 0, 0.2143], ["Ir", "1c", 0.5, 0.5, 0], ["In", "1d", 0.5, 0.5, 0.5]], "relaxed_in": "r²SCAN", "starting_structure": "a calculated one from the Alexandria database"}, "ground_state": {"method": "r²SCAN", "program": "dft", "energy_above_hull_meV_per_atom": 25, "magnetic_order": "antiferromagnetic"}, "notes_on_the_results": {"notes": ["The plasma frequency is 3.53 eV in the ab plane and 2.25 along c, with a root mean square of 3.16. On their own k-mesh, these sums have 0.84 states per eV and atom at the Fermi level.", "The resistivity times λ is 12.0 × 10⁻¹⁶ Ω m² in the ab plane and 31.4 along c, with a harmonic mean of 15.1."]}, "run_times": {"this_property": ["r²SCAN single point with band energies, 3 runs (4 atoms, 3,072 k-points, spin-polarised): from 16 s (bands at 105 k-points) to 21 s (bands at 275 k-points) on 16 vCPUs (AMD EPYC), summing to 57 s.", "BoltzTraP2, band interpolation and Boltzmann transport, 2 runs (4 atoms, 8 bands): 5 s (105 irreducible k-points) and 5 s (275 irreducible k-points) on 4 vCPUs (AMD EPYC).", "Together these used 16 vCPU-minutes."]}}